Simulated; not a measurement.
{"formula": "Ba2MgGe2O7", "space_group": "P-42_1m", "property": "Pockels effect", "method": {"name": "r²SCAN perturbation theory for χ⁽²⁾, the Raman tensors, the Born charges and the vibrations at Γ, in a clamped cell at 0 K and at low optical frequency", "program": "The DFT code, with our own scripts for combining those by Veithen, Gonze and Ghosez's formula", "known_error": "In our tests on ten bulk crystals with gaps over 1.5 eV in r²SCAN, a main entry was typically 16% from the measured one and 0.6 to 1.3 times it, but three or four times off against films of AlN and GaN, and other entries were rougher."}, "notes": ["r is in Voigt's notation, with x, y and z along a, b and c. Symmetry gives the entries that aren't listed, and all change sign in the inverted crystal.", "Each largest value is over all polarisations of the light and directions of the field. The field's sense, which isn't given, is the one that makes r positive, and its parts' signs follow that.", "A field E changes the refractive index n by −n³rE/2.", "A direction in square brackets is a lattice vector's.", "The remaining notes are on the crystal's structure and ground state.", "The gap in r²SCAN is typically 20 to 30% too narrow, by our tests."], "values": {"largest_r_pm_per_V": 0.35, "largest_n3r_pm_per_V": 1.81, "largest_n3r_over_the_permittivity_along_the_field_pm_per_V": 0.2, "of_the_largest_r": {"light_polarised": "at θ = 45° from z and φ = 45° from x", "field": "along [110]", "electrons_part_pm_per_V": -0.02, "ions_part_pm_per_V": 0.37, "clamped_permittivity_along_the_field": 8.86, "vibrations_that_give_most": [{"frequency_cm-1": 314, "part_pm_per_V": -0.43, "kinetic_energy": "79% on O and 17% on Ge"}, {"frequency_cm-1": 203, "part_pm_per_V": 0.28, "kinetic_energy": "80% on O and 14% on Mg"}, {"frequency_cm-1": 96, "part_pm_per_V": 0.26, "kinetic_energy": "69% on Ba, 18% on Ge and 11% on O"}]}, "r_pm_per_V": {"r41": 0.35, "r63": -0.01}, "electrons_parts_pm_per_V": {"r41": -0.02, "r63": -0.02}, "ions_parts_pm_per_V": {"r41": 0.37, "r63": 0.01}, "refractive_indices_for_light_polarised": {"across c": 1.715, "along c": 1.754}}, "structure": {"cell": {"a": 8.388, "c": 5.562}, "sites": [["Ba", "4e", 0.1651, 0.6651, 0.4911], ["Mg", "2a", 0, 0, 0], ["Ge", "4e", 0.3589, 0.8589, 0.0421], ["O", "2c", 0, 0.5, 0.8394], ["O", "4e", 0.3612, 0.8612, 0.7315], ["O", "8f", 0.0792, 0.1829, 0.8142]], "relaxed_in": "r²SCAN", "starting_structure": "a calculated one from the Materials Project"}, "ground_state": {"method": "r²SCAN", "program": "dft", "energy_above_hull_meV_per_atom": 0, "magnetic_order": "none"}, "notes_on_the_results": {"notes": ["The electrons' response keeps r²SCAN's own gap, which is about 4.4 eV on its k-mesh, though a mesh can miss the band edges. The cell is clamped, as above its acoustic resonances, so the part that a piezoelectric strain adds is left out.", "The product n³r is largest for about the same light and field as r.", "The ratio of n³r to the clamped permittivity along the field is largest for about the same light and field as r."]}, "run_times": {"this_property": ["r²SCAN DFPT Raman tensors and χ⁽²⁾ with their ground state (24 atoms, 12 k-points, 36-point k-mesh for the density and further k-points of its own for the field's response): 86 s on 16 vCPUs (AMD EPYC).", "r²SCAN DFPT Γ-point phonons, permittivity and Born charges with their ground state (24 atoms, 24 k-points, further k-points of its own for the field's response): 76 s on 16 vCPUs (AMD EPYC).", "Together these used 43 vCPU-minutes."]}}